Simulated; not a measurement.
{"formula": "HfZr3Pd12", "space_group": "P4/mmm", "property": "relaxed structure and formation energy", "method": {"name": "r²SCAN", "program": "dft", "known_error": "On alloys and other crystals with few anions or none in our tests, it missed measured formation enthalpies by 0.05 eV per atom and volumes by 1.5% on average. Its competing phases and elements may have used any of our builds. Put on one zero, their energies agreed within 0.13 meV per atom in nine of ten, but about one magnetic run in fifty ended in another state."}, "notes": ["A learned potential took the relaxation's first steps, and DFT finished it. No distortion of lower symmetry was looked for, except any that an order of spins or orbitals brings, so the crystal may be unstable against one.", "The values with spin–orbit coupling rest on a further run, with no atom moved. All the others leave it out.", "The hull is built from a list of measured and predicted phases of these elements, in the same method. Most of those were relaxed by a learned potential and then loosely by DFT, which in a few left the potential's cell as it was.", "In our tests the cohesive energies of 22 transition metals missed by 0.4 eV per atom on average, and a compound carries its elements' errors in proportion.", "The states at the Fermi level are averaged over about 0.1 eV.", "A label such as Zr1 counts that element's sites, in the structure's order.", "The formation energy is relative to hcp Hf, ω-Zr (lower in r²SCAN than its usual form) and fcc Pd (ferromagnetic in r²SCAN, unlike the real metal; the moments lower that metal by about 10 meV per Pd atom).", "Our list of phases has no other structure of this formula, so none was compared."], "structure": {"cell": {"a": 3.992, "c": 15.993}, "sites": [["Hf", "1a", 0, 0, 0], ["Zr", "1b", 0, 0, 0.5], ["Zr", "2g", 0, 0, 0.2496], ["Pd", "1c", 0.5, 0.5, 0], ["Pd", "1d", 0.5, 0.5, 0.5], ["Pd", "2h", 0.5, 0.5, 0.2492], ["Pd", "4i", 0, 0.5, 0.124], ["Pd", "4i", 0, 0.5, 0.3747]], "relaxed_in": "r²SCAN", "before_relaxation": {"source": "a calculated one from the Alexandria database", "space_group": "P4/mmm", "cell": {"a": 4.027, "c": 16.124}, "sites": [["Hf", "1a", 0, 0, 0], ["Zr", "1b", 0, 0, 0.5], ["Zr", "2g", 0, 0, 0.2494], ["Pd", "1c", 0.5, 0.5, 0], ["Pd", "1d", 0.5, 0.5, 0.5], ["Pd", "2h", 0.5, 0.5, 0.249], ["Pd", "4i", 0, 0.5, 0.1236], ["Pd", "4i", 0, 0.5, 0.3744]]}}, "values": {"formation_energy_eV_per_atom": -0.83, "energy_above_hull_meV_per_atom": 25, "cohesive_energy_eV_per_atom": 5.37, "band_gap_eV": 0.0, "states_at_fermi_level_per_eV_per_atom": 0.25, "unenhanced_sommerfeld_coefficient_mJ_per_K2_per_mol_of_atoms": 0.6, "density_g_per_cm3": 11.27, "volume_Å3_per_atom": 15.93, "magnetic_order": "none", "formation_energy_with_spin_orbit_eV_per_atom": -0.829, "band_gap_with_spin_orbit_eV": 0.0, "dimensions_of_bonding": 3, "is_polar": false, "nearest_neighbours_Å": {"Hf–Pd": 2.81, "Pd–Pd": 2.81, "Zr–Pd": 2.82}, "neighbours": {"Hf": "12 Pd (8 at 2.81 and 4 at 2.82 Å) [cuboctahedron]", "Zr1 and Zr2": "12 Pd at 2.82 to 2.83 Å [cuboctahedron]", "Pd1": "8 Pd at 2.81 Å and 4 Hf at 2.82 Å [cuboctahedron]", "Pd2, Pd3 and Pd5": "4 Zr at 2.82 to 2.83 Å and 8 Pd at 2.82 to 2.83 Å [cuboctahedron]", "Pd4": "2 Hf at 2.81 Å, 8 Pd (2 at 2.81, 4 at 2.82 and 2 at 2.83 Å) and 2 Zr at 2.83 Å [cuboctahedron]"}, "shortest_distances_of_other_pairs_Å": {"Hf–Hf": 3.99, "Zr–Zr": 3.99, "Hf–Zr": 3.99}, "lowest_mixture_of_other_formulas": [{"formula": "ZrPd3", "space_group": "P6_3/mmc", "share_of_atoms": 0.75, "formation_energy_eV_per_atom": -0.847, "structure_is_from": "the Materials Project"}, {"formula": "HfPd3", "space_group": "P6_3/mmc", "share_of_atoms": 0.25, "formation_energy_eV_per_atom": -0.881, "structure_is_from": "the Materials Project"}], "energy_above_that_mixture_meV_per_atom": 25}, "notes_on_the_results": {"notes": ["No lower state came from starting with parallel spins."]}, "run_times": {"relaxation_and_ground_state": ["The learned potential PET-MAD, first guess at the structure, which DFT may not use (16 atoms): 11 s on 4 vCPUs (AMD EPYC).", "r²SCAN single point, 2 runs (16 atoms): 27 s (32 k-points, spin-polarised) and 30 s (243 k-points, light settings) on 4 vCPUs (Intel Xeon).", "r²SCAN single point, 3 runs (16 atoms): from 10 s (243 k-points, spin-polarised, light settings) to 32 s (864 k-points) on 16 vCPUs, summing to 62 s.", "r²SCAN relaxation (16 atoms, 196 k-points, 4 steps): 15 s on 16 vCPUs (Intel Xeon).", "r²SCAN single point with band energies (16 atoms, 196 k-points, bands at 111 k-points): 30 s on 16 vCPUs (Intel Xeon).", "r²SCAN single point with density of states (16 atoms, 98 k-points, 784-point k-mesh for the density of states): 24 s on 16 vCPUs (Intel Xeon).", "r²SCAN+SOC single point with density of states (16 atoms, 98 k-points, 784-point k-mesh for the density of states): 64 s on 16 vCPUs (Intel Xeon).", "Together these used 57 vCPU-minutes."]}}